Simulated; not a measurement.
{"formula": "K2CuBr2Cl2", "space_group": "Cmmm", "property": "relaxed structure and formation energy", "method": {"name": "r²SCAN+rVV10", "program": "dft"}, "notes": ["A learned potential took the relaxation's first steps, and DFT finished it. No distortion of lower symmetry was looked for, except any that an order of spins or orbitals brings, so the crystal may be unstable against one.", "The hull is built from a list of measured and predicted phases of these elements, in the same method. Most of those were relaxed by a learned potential and then loosely by DFT, which in a few left the potential's cell as it was.", "In our tests the cohesive energies of 22 transition metals missed by 0.4 eV per atom on average, and a compound carries its elements' errors in proportion.", "The formation energy is relative to bcc K, fcc Cu, solid Br₂ and Cl₂ molecules.", "Our list of phases has no other structure of this formula, so none was compared.", "A non-collinear magnetic order, of which none was calculated, may be lower.", "Its gap is called direct or indirect in the zone of the magnetic cell, which is twice as large as the crystal's primitive cell and folds its bands.", "Without a U, the gap in r²SCAN+rVV10 of a compound with moments on an open d shell can be several times too narrow.", "r²SCAN+rVV10 can choose the wrong magnetic order, or give one to a crystal that really has none."], "values": {"formation_energy_eV_per_atom": -1.476, "energy_above_hull_meV_per_atom": 17, "cohesive_energy_eV_per_atom": 3.13, "band_gap_eV": 1.01, "gap_is_direct": false, "least_direct_gap_eV": 1.14, "density_g_per_cm3": 2.94, "volume_Å3_per_atom": 30.04, "magnetic_order": "antiferromagnetic", "kind_of_order_is_decided_in_this_method": true, "net_moment_μB_per_formula_unit": 0.0, "dimensions_of_bonding": 3, "is_polar": false, "nearest_neighbours_Å": {"Cu–Cl": 2.26, "Cu–Br": 2.44, "K–Cl": 3.19}, "neighbours": {"K": "4 Cl at 3.19 Å and 4 Br at 3.36 Å [KCl₄Br₄ cube]", "Cu": "2 Cl at 2.26 Å and 2 Br at 2.44 Å [CuCl₂Br₂ square]", "Br": "1 Cu at 2.44 Å and 4 K at 3.36 Å", "Cl": "1 Cu at 2.26 Å and 4 K at 3.19 Å"}, "lowest_mixture_of_other_formulas": [{"formula": "KCuCl3", "space_group": "P2_1/c", "share_of_atoms": 0.476, "formation_energy_eV_per_atom": -1.425, "structure_is_from": "the Materials Project"}, {"formula": "KBr", "space_group": "Fm-3m", "share_of_atoms": 0.286, "formation_energy_eV_per_atom": -1.979, "structure_is_from": "the Materials Project"}, {"formula": "KCuBr3", "space_group": "P2_1/c", "share_of_atoms": 0.238, "formation_energy_eV_per_atom": -1.048, "structure_is_by_analogy": true}], "energy_above_that_mixture_meV_per_atom": 17}, "structure": {"cell": {"a": 9.615, "b": 10.675, "c": 4.098}, "sites": [["K", "4e", 0.25, 0.25, 0], ["Cu", "2c", 0.5, 0, 0.5], ["Br", "4h", 0.2465, 0, 0.5], ["Cl", "4j", 0, 0.2885, 0.5]], "relaxed_in": "r²SCAN+rVV10", "before_relaxation": {"source": "a calculated one, made by putting other elements into a structure from the Materials Project or the Crystallography Open Database and relaxing it with the learned potential PET-OMat", "space_group": "Cmmm", "cell": {"a": 9.957, "b": 10.814, "c": 4.256}, "sites": [["K", "4e", 0.25, 0.25, 0], ["Cu", "2c", 0.5, 0, 0.5], ["Br", "4h", 0.2529, 0, 0.5], ["Cl", "4j", 0, 0.2898, 0.5]]}}, "notes_on_the_results": {"on_the_method": {"known_error": "On compounds with a large volume per atom in our tests, it missed measured formation enthalpies by 0.06 eV per atom and volumes by 1.7% on average. Its competing phases and elements may have used any of our builds. Put on one zero, their energies agreed within 0.13 meV per atom in nine of ten, but about one magnetic run in fifty ended in another state."}}, "run_times": {"relaxation_and_ground_state": ["r²SCAN+rVV10 single point, 10 runs: from 7 s (7 atoms, 80 k-points, light settings) to 35 s (7 atoms, 192 k-points, spin-polarised) on 4 vCPUs (Intel Xeon), summing to 3.1 min.", "r²SCAN+rVV10 single point, 3 runs (14 atoms, spin-polarised): from 11 s (48 k-points, light settings) to 26 s (96 k-points) on 16 vCPUs (Intel Xeon), summing to 51 s.", "r²SCAN+rVV10 relaxation (7 atoms, 80 k-points, spin-polarised, 6 steps): 15 s on 16 vCPUs (Intel Xeon).", "r²SCAN+rVV10 single point with band energies, 3 runs (14 atoms, 96 k-points, spin-polarised): from 21 s (bands at 41 k-points) to 31 s (bands at 63 k-points) on 16 vCPUs (Intel Xeon), summing to 78 s.", "Together these used 51 vCPU-minutes."]}}